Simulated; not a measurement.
{"formula": "SrMg2Hf2O7", "space_group": "I4/mmm", "property": "elastic stiffness", "method": {"name": "r²SCAN, from the stresses under strains of about 1% with the atoms relaxed, at 0 K", "program": "dft", "known_error": "In our tests of r²SCAN on semiconductors and insulators without moments, the bulk modulus was typically 6% from the measured one (167 crystals), and the shear modulus 4%, mostly too high (57)."}, "notes": ["The constants are the independent ones, in Voigt's notation, with x along a and y in the plane of a and b.", "The first three moduli are a polycrystal's, as Hill's means of Reuss's and Voigt's bounds, and they give the sound speeds and the Debye temperature. The hydrostatic bulk modulus is a single crystal's, in the limit of zero pressure. The minimum conductivity is Cahill's estimate of what vibrations alone would carry in the same solid fully disordered, at high temperature, and isn't the crystal's.", "An elastically stable crystal can still have unstable vibrations.", "The values leave out spin–orbit coupling.", "The remaining notes are on the crystal's structure and ground state.", "The gap in r²SCAN is typically 20 to 30% too narrow, by our tests."], "structure": {"cell": {"a": 4.136, "c": 17.422}, "sites": [["Sr", "2a", 0, 0, 0], ["Mg", "4d", 0, 0.5, 0.25], ["Hf", "4e", 0, 0, 0.3838], ["O", "2b", 0, 0, 0.5], ["O", "4e", 0, 0, 0.263], ["O", "8g", 0, 0.5, 0.1196]], "relaxed_in": "r²SCAN", "starting_structure": "a calculated one from the Alexandria database"}, "values": {"bulk_modulus_GPa": 163, "shear_modulus_GPa": 96.7, "young_modulus_GPa": 242, "poisson_ratio": 0.25, "elastically_stable": true, "elastic_constants_GPa": {"C11": 359, "C12": 111, "C13": 80.1, "C33": 242, "C44": 80.9, "C66": 101}, "density_g_per_cm3": 6.74, "hydrostatic_bulk_modulus_GPa": 159, "bulk_modulus_bounds_GPa": [159, 167], "shear_modulus_bounds_GPa": [95.0, 98.4], "universal_anisotropy_index": 0.23, "bulk_over_shear_modulus": 1.69, "young_moduli_along_x_y_z_GPa": [311, 311, 214], "linear_compressibilities_along_x_y_z_per_TPa": [1.6, 1.6, 3.07], "longitudinal_sound_speed_km_per_s": 6.58, "transverse_sound_speed_km_per_s": 3.79, "mean_sound_speed_km_per_s": 4.21, "debye_temperature_K": 541, "minimum_lattice_thermal_conductivity_W_per_m_K": 1.5}, "ground_state": {"method": "r²SCAN", "program": "dft", "energy_above_hull_meV_per_atom": 74, "magnetic_order": "none"}, "run_times": {"this_property": ["r²SCAN relaxation in a fixed cell for the elastic constants, 4 runs (12 atoms, 147 k-points): from 7 s (4 steps) to 15 s (6 steps) on 16 vCPUs, summing to 41 s.", "r²SCAN relaxation in a fixed cell for the elastic constants (12 atoms, 147 k-points, 1 step): 10 s on 4 vCPUs (AMD EPYC).", "Together these used 12 vCPU-minutes."]}}